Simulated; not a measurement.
{"formula": "Ti4Pd2N", "space_group": "Fd-3m", "property": "electric field gradients and quadrupole couplings", "method": {"name": "r²SCAN", "program": "dft", "known_error": "In our tests on 74 crystals, none a known magnet or with a U, 83 quadrupole couplings lay typically 10% from the measured ones, but small ones can be far off, and in four salts with nearly degenerate d orbitals Fe's Mössbauer splittings were mostly 1.6 to 3 times too large."}, "notes": ["The gradients are for atoms at rest. Vzz is the tensor's principal value of largest size. A coupling is the size of eQVzz/h, for the isotope's tabulated quadrupole moment Q (Stone, IAEA, INDC(NDS)-0833, 2021). A site's number counts its element's sites in the structure's order.", "The gradients are those of the magnetic state, whose order, uneven filling of the orbitals or slight distortion can give a site a gradient or an asymmetry that the structure's symmetry forbids. Where it makes a site's atoms differ, the largest is given. An NQR line leaves out the hyperfine field of that order, which would split it."], "caution": "Some of these results are doubtful; see the notes after them.", "structure": {"origin_choice": 2, "cell": {"a": 11.654}, "sites": [["Ti", "16c", 0, 0, 0], ["Ti", "48f", 0.4467, 0.125, 0.125], ["Pd", "32e", 0.2134, 0.2134, 0.2134], ["N", "16d", 0.5, 0.5, 0.5]], "relaxed_in": "r²SCAN", "starting_structure": "a guess, made by putting other elements into another crystal's structure, and relaxing or resizing it with learned potentials"}, "values": {"sites": {"Ti1": {"Vzz_1e21_V_per_m2": -0.91, "asymmetry": 0.0, "isotope": "49Ti", "quadrupole_coupling_size_MHz": 5.41, "highest_NQR_line_MHz": 1.16}, "Ti2": {"Vzz_1e21_V_per_m2": -3.15, "asymmetry": 0.63, "isotope": "49Ti", "quadrupole_coupling_size_MHz": 18.8, "highest_NQR_line_MHz": 3.86}, "Pd": {"Vzz_1e21_V_per_m2": null}, "N": {"Vzz_1e21_V_per_m2": 0.52, "asymmetry": 0.0, "Vzz_axis": "along ⟨111⟩", "isotope": "14N", "quadrupole_coupling_size_MHz": 0.258, "highest_NQR_line_MHz": 0.193}}}, "ground_state": {"method": "r²SCAN", "program": "dft", "energy_above_hull_meV_per_atom": 15, "magnetic_order": "ferromagnetic", "kind_of_order_is_decided_in_this_method": false}, "notes_on_the_results": {"notes": ["In 10²¹ V/m², Vzz comes out as under 0.005 in size at Pd. That isn't given as a value, since it's what is left of large parts that cancel, on which our codes have disagreed.", "Among the atoms of N, Vzz lies along 4 different directions.", "By Löwdin's projections, N's p orbital along the axis of Vzz holds 1.41 electrons, and the two across it 1.44 each on average. These counts move charge from anions to cations, so they compare only between sites with like neighbours, and to about 0.03 electron. In our tests an imbalance of under 0.2 electron followed the gradient poorly.", "At Ti1 and Ti2, a coarser mesh of k-points may change the gradient by up to a quarter, or by 0.04 × 10²¹ V/m² where it is small.", "The remaining notes are on the crystal's structure and ground state.", "The magnetic order is undecided, since the lowest states are too close to rank with confidence. DFT often gives a metal weak moments that the real one lacks, so this one's may not be real."]}, "run_times": {"this_property": ["r²SCAN single point with electric field gradients, 2 runs (28 atoms, spin-polarised): 46 s (5×5×5 k-mesh) and 59 s (7×7×7 k-mesh) on 16 vCPUs (Intel Xeon).", "r²SCAN single point (28 atoms, 6×6×6 k-mesh, spin-polarised): 21 s on 16 vCPUs (AMD EPYC).", "Together these used 34 vCPU-minutes."]}}